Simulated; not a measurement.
{"formula": "CaCrB3O7", "space_group": "Cmme", "property": "band gap", "method": {"name": "HSE06, without phonons or spin–orbit coupling", "program": "dft", "known_error": "In our tests on 44 magnetic insulators of 3d metals, HSE06 missed the measured gap, mostly an edge of absorption, by 0.7 eV on average, and was usually too wide."}, "notes": ["The least direct gap is taken within one spin.", "Excitations within a partly filled d shell can absorb light far below this gap.", "Coordinates of k are in the reciprocal axes of the conventional cell.", "The remaining notes are on the crystal's structure and ground state.", "r²SCAN+U can choose the wrong magnetic order, or give one to a crystal that really has none."], "caution": "The crystal's structure or ground state is in some doubt; see the notes after the results.", "values": {"band_gap_eV": 4.56, "gap_type": "indirect, but nearly direct", "valence_top_at": "zone-boundary point k = (0, 1, 0)", "conduction_bottom_at": "Γ", "least_direct_gap_eV": 4.59, "least_direct_gap_at": "zone-boundary point k = (0, 1, 0)", "sizes_of_the_largest_moments_within_atomic_spheres_μB": {"Cr": 2.43}}, "structure": {"cell": {"a": 7.925, "b": 11.839, "c": 4.483}, "sites": [["Ca", "4e", 0.25, 0.25, 0], ["Cr", "4c", 0, 0, 0], ["B", "4b", 0.25, 0, 0.5], ["B", "8m", 0, 0.1386, 0.4568], ["O", "4g", 0, 0.25, 0.3229], ["O", "8m", 0, 0.1373, 0.7671], ["O", "16o", 0.1476, 0.0742, 0.3075]], "relaxed_in": "r²SCAN+U (U = 1 eV on Cr)", "starting_structure": "a guess, made by putting other elements into another crystal's structure, and relaxing or resizing it with learned potentials"}, "ground_state": {"method": "r²SCAN+U", "program": "dft", "energy_above_hull_meV_per_atom": 0, "band_gap_eV": 3.02, "magnetic_order": "ferromagnetic", "kind_of_order_is_decided_in_this_method": false}, "notes_on_the_results": {"notes": ["Both edges belong to the majority spin.", "The remaining notes are on the crystal's structure and ground state.", "The magnetic order is undecided, since the lowest states are too close to rank with confidence.", "The gap depends on the order: in r²SCAN+U and on the same k-points, another state, with opposed spins and no net moment, has a gap that is 0.41 eV wider."]}, "run_times": {"this_property": ["HSE06 single point with band energies (24 atoms, 45 k-points, bands at 7 k-points, spin-polarised): 47 s on 16 vCPUs (AMD EPYC)."]}}